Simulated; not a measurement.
{"formula": "Rb2LiVSe4", "space_group": "Fddd", "property": "refractive index and optical absorption", "method": {"name": "r²SCAN+rVV10 by independent particles, moved to HSE06's gap, without excitons, local fields, phonons or spin–orbit coupling", "program": "dft", "known_error": "In our tests on 54 crystals with direct gaps over 1.2 eV, it missed the refractive index measured below the gap by 3% on average, while Abbe numbers were about a quarter too high, and absorption near the edge was often only half the measured."}, "notes": ["The onsets share the error of HSE06's gap. We have no test on such crystals, and in our tests on other compounds of early transition metals HSE06 was usually wider than the measured gap, mostly an edge of absorption, by 0.4 to 1.0 eV.", "The remaining notes are on the crystal's structure and ground state.", "The gap in r²SCAN+rVV10 is typically 20 to 30% too narrow, by our tests."], "caution": "Some of these results are doubtful; see the notes after them.", "structure": {"origin_choice": 2, "cell": {"a": 6.037, "b": 13.368, "c": 23.784}, "sites": [["Rb", "16g", 0.125, 0.125, 0.4453], ["Li", "8a", 0.125, 0.125, 0.125], ["V", "8b", 0.125, 0.125, 0.625], ["Se", "32h", 0.0945, 0.277, 0.9302]], "relaxed_in": "r²SCAN+rVV10", "starting_structure": "a calculated one, made by putting other elements into a structure from the Materials Project or the Crystallography Open Database and relaxing it with the learned potential PET-OMat"}, "values": {"refractive_index_at_long_wavelengths": 2.27, "electronic_permittivity": 5.14, "refractive_index_at_589_nm": 2.66, "refractive_index_at_589_nm_by_polarisation": {"along a": 2.91, "along b": 2.55, "along c": 2.49}, "birefringence_at_long_wavelengths": 0.091, "birefringence_at_589_nm": 0.425, "abbe_number": null, "onset_of_direct_absorption_at_1_per_μm_eV": 2.2, "onset_above_band_gap_eV": 0.13, "onset_of_direct_absorption_at_10_per_μm_eV": 2.71, "direct_absorption_at_589_nm_per_μm": 0.34, "efficiency_of_an_ideal_solar_cell_0.5_μm_thick_by_direct_absorption_percent": 18.6}, "ground_state": {"method": "r²SCAN+rVV10", "program": "dft", "energy_above_hull_meV_per_atom": 0, "magnetic_order": "none"}, "notes_on_the_results": {"notes": ["Every transition is moved up by 0.70 eV, which makes the least direct gap 2.07 eV, as in HSE06. That is also its band gap.", "The transition across r²SCAN+rVV10's least direct gap, at Γ, is weak: its Kane energy 2|p|²/m is 0.07 eV, as a mean over polarisations (0.21 along a, 0.00 along b and 0.00 along c). That is summed over the 2 transitions within about 0.03 eV of the lowest. The first transition at that point whose mean Kane energy is 1 eV or more lies 1.55 eV higher.", "Some polarisation reaches 1 per μm at 2.11 eV, and at 2.54 eV all of them do, a spread of 0.42 eV. By axis, it is first reached at 2.11 eV along a, 2.53 eV along b and 2.54 eV along c.", "Up to 9 eV, the mean ε₂, smoothed by 0.1 eV, has peaks of 5.0 at 3.0 eV, 4.9 at 4.1 eV, 5.7 at 4.8 eV and 4.1 at 7.9 eV.", "Light of 589 nm lies above the direct gap, so the index there is the real part of a complex one, which we haven't tested and which can change fast with the wavelength. The mean index rises by 0.2127 from 656 to 486 nm, for an Abbe number of 7.8, which doesn't count, since the crystal absorbs at or near those wavelengths.", "Sunlight (AM1.5G) offers 13.1 mA/cm² above the band gap of 2.07 eV, of which a film 500 nm thick on a mirror, with no reflection at its front, absorbs 11.4. With only the radiative loss of a perfect absorber with that gap, a film's efficiency would be 18.6%."]}, "run_times": {"this_property": ["HSE06 single point with band energies (16 atoms, 40 k-points, bands at 2 k-points): 55 s on 32 vCPUs (Intel Xeon).", "r²SCAN+rVV10 single point with independent-particle optics (16 atoms, 48 k-points, 24-point k-mesh for the optics, 193 bands, k·p interpolation between the k-points): 98 s on 4 vCPUs (Intel Xeon).", "r²SCAN+rVV10 single point with independent-particle optics (16 atoms, 48 k-points, 1 k-point for the optics, 36 empty bands): 64 s on 4 vCPUs (Intel Xeon).", "Together these used 40 vCPU-minutes."]}}